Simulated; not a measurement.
{"formula": "C15H17F2NO", "space_group": "P-1", "property": "electric field gradients and quadrupole couplings", "method": {"name": "r²SCAN+rVV10", "program": "dft", "known_error": "In our tests on 74 crystals, 83 quadrupole couplings of various elements lay typically 10% from the measured ones, and within 25% four times in five, though small ones can be far off."}, "notes": ["The gradients are for atoms at rest. Vzz is the tensor's principal value of largest size. A coupling is the size of eQVzz/h, for the isotope's tabulated quadrupole moment Q (Stone, IAEA, INDC(NDS)-0833, 2021). A site's number counts its element's sites in the structure's order.", "Our tests had no ²H, and no ¹⁴N in a molecule. Where water or a CH₃, NH₃ or NH₄ group turns, a measured coupling is an average, and can be far smaller.", "The remaining notes are on the crystal's structure and ground state.", "In a crystal of molecules, the gap in r²SCAN+rVV10 was typically 35 to 45% narrower than by G₀W₀ in our tests."], "caution": "Some of these results are doubtful; see the notes after them.", "values": {"sites": {"C1": {"Vzz_1e21_V_per_m2": 2.67, "asymmetry": 0.18}, "C2": {"Vzz_1e21_V_per_m2": 2.98, "asymmetry": 0.1}, "C3": {"Vzz_1e21_V_per_m2": 2.98, "asymmetry": 0.16}, "C4": {"Vzz_1e21_V_per_m2": 3.17, "asymmetry": 0.07}, "C5": {"Vzz_1e21_V_per_m2": 2.81, "asymmetry": 0.4}, "C6": {"Vzz_1e21_V_per_m2": 3.99, "asymmetry": 0.3}, "C7": {"Vzz_1e21_V_per_m2": 2.86, "asymmetry": 0.15}, "C8": {"Vzz_1e21_V_per_m2": -6.83, "asymmetry": 0.46}, "C9": {"Vzz_1e21_V_per_m2": 2.06, "asymmetry": 0.48}, "C10": {"Vzz_1e21_V_per_m2": 3.95, "asymmetry": 0.19}, "C11": {"Vzz_1e21_V_per_m2": 1.45, "asymmetry": 0.29}, "C12": {"Vzz_1e21_V_per_m2": 0.91, "asymmetry": 0.83}, "C13": {"Vzz_1e21_V_per_m2": 1.72, "asymmetry": 0.53}, "C14": {"Vzz_1e21_V_per_m2": 2.22, "asymmetry": 0.27}, "C15": {"Vzz_1e21_V_per_m2": 1.89, "asymmetry": 0.2}, "H1": {"Vzz_1e21_V_per_m2": 2.88, "asymmetry": 0.05, "isotope": "2H", "quadrupole_coupling_size_MHz": 0.199, "highest_NQR_line_MHz": 0.152}, "H2": {"Vzz_1e21_V_per_m2": 2.91, "asymmetry": 0.06, "isotope": "2H", "quadrupole_coupling_size_MHz": 0.201, "highest_NQR_line_MHz": 0.154}, "H3": {"Vzz_1e21_V_per_m2": 2.7, "asymmetry": 0.06, "isotope": "2H", "quadrupole_coupling_size_MHz": 0.187, "highest_NQR_line_MHz": 0.142}, "H4": {"Vzz_1e21_V_per_m2": 2.63, "asymmetry": 0.06, "isotope": "2H", "quadrupole_coupling_size_MHz": 0.182, "highest_NQR_line_MHz": 0.139}, "H5": {"Vzz_1e21_V_per_m2": 2.9, "asymmetry": 0.06, "isotope": "2H", "quadrupole_coupling_size_MHz": 0.201, "highest_NQR_line_MHz": 0.154}, "H6": {"Vzz_1e21_V_per_m2": 2.9, "asymmetry": 0.04, "isotope": "2H", "quadrupole_coupling_size_MHz": 0.2, "highest_NQR_line_MHz": 0.152}, "H7": {"Vzz_1e21_V_per_m2": 2.68, "asymmetry": 0.05, "isotope": "2H", "quadrupole_coupling_size_MHz": 0.185, "highest_NQR_line_MHz": 0.141}, "H8": {"Vzz_1e21_V_per_m2": 2.65, "asymmetry": 0.06, "isotope": "2H", "quadrupole_coupling_size_MHz": 0.183, "highest_NQR_line_MHz": 0.14}, "H9": {"Vzz_1e21_V_per_m2": 2.72, "asymmetry": 0.02, "isotope": "2H", "quadrupole_coupling_size_MHz": 0.188, "highest_NQR_line_MHz": 0.142}, "H10": {"Vzz_1e21_V_per_m2": 2.71, "asymmetry": 0.06, "isotope": "2H", "quadrupole_coupling_size_MHz": 0.187, "highest_NQR_line_MHz": 0.143}, "H11": {"Vzz_1e21_V_per_m2": 2.89, "asymmetry": 0.06, "isotope": "2H", "quadrupole_coupling_size_MHz": 0.2, "highest_NQR_line_MHz": 0.153}, "H12": {"Vzz_1e21_V_per_m2": 2.73, "asymmetry": 0.04, "isotope": "2H", "quadrupole_coupling_size_MHz": 0.189, "highest_NQR_line_MHz": 0.144}, "H13": {"Vzz_1e21_V_per_m2": 2.68, "asymmetry": 0.05, "isotope": "2H", "quadrupole_coupling_size_MHz": 0.185, "highest_NQR_line_MHz": 0.141}, "H14": {"Vzz_1e21_V_per_m2": 2.86, "asymmetry": 0.06, "isotope": "2H", "quadrupole_coupling_size_MHz": 0.198, "highest_NQR_line_MHz": 0.151}, "H15": {"Vzz_1e21_V_per_m2": 2.71, "asymmetry": 0.06, "isotope": "2H", "quadrupole_coupling_size_MHz": 0.187, "highest_NQR_line_MHz": 0.143}, "H16": {"Vzz_1e21_V_per_m2": 2.54, "asymmetry": 0.06, "isotope": "2H", "quadrupole_coupling_size_MHz": 0.176, "highest_NQR_line_MHz": 0.134}, "H17": {"Vzz_1e21_V_per_m2": 2.77, "asymmetry": 0.02, "isotope": "2H", "quadrupole_coupling_size_MHz": 0.191, "highest_NQR_line_MHz": 0.144}, "O": {"Vzz_1e21_V_per_m2": -19.3, "asymmetry": 0.68, "isotope": "17O", "quadrupole_coupling_size_MHz": 11.9, "highest_NQR_line_MHz": 3.33}, "N": {"Vzz_1e21_V_per_m2": -11.9, "asymmetry": 0.04, "Vzz_axis": "at 73° to its shortest bond (to C)", "isotope": "14N", "quadrupole_coupling_size_MHz": 5.9, "highest_NQR_line_MHz": 4.48}, "F1": {"Vzz_1e21_V_per_m2": 27.8, "asymmetry": 0.07}, "F2": {"Vzz_1e21_V_per_m2": 27.7, "asymmetry": 0.08}}}, "structure": {"cell": {"a": 5.501, "b": 10.303, "c": 11.332, "alpha": 75.88, "beta": 91.13, "gamma": 78.47}, "sites": [["C", "2i", -0.0073, 0.2553, 0.0359], ["C", "2i", 0.0146, 0.7707, 0.7466], ["C", "2i", 0.1066, 0.7924, 0.8539], ["C", "2i", 0.1799, 0.2977, 0.2495], ["C", "2i", 0.1871, 0.3249, 0.0311], ["C", "2i", 0.2718, 0.4572, 0.631], ["C", "2i", 0.2799, 0.3446, 0.1392], ["C", "2i", 0.3004, 0.1543, 0.5965], ["C", "2i", 0.301, 0.3762, 0.9132], ["C", "2i", 0.3642, 0.6006, 0.2934], ["C", "2i", 0.4164, 0.3231, 0.7167], ["C", "2i", 0.4134, 0.9147, 0.2036], ["C", "2i", 0.4697, 0.1891, 0.6807], ["C", "2i", 0.4507, 0.1419, 0.896], ["C", "2i", 0.4551, 0.8252, 0.4456], ["H", "2i", 0.0758, 0.7635, 0.0475], ["H", "2i", 0.0929, 0.8075, 0.661], ["H", "2i", 0.098, 0.5042, 0.6628], ["H", "2i", 0.1903, 0.4762, 0.8634], ["H", "2i", 0.2563, 0.8472, 0.8509], ["H", "2i", 0.257, 0.3139, 0.332], ["H", "2i", 0.2444, 0.4534, 0.5363], ["H", "2i", 0.2242, 0.6346, 0.3528], ["H", "2i", 0.2145, 0.915, 0.1957], ["H", "2i", 0.2723, 0.5938, 0.2094], ["H", "2i", 0.3165, 0.9152, 0.4485], ["H", "2i", 0.3175, 0.0815, 0.9369], ["H", "2i", 0.4183, 0.8582, 0.0298], ["H", "2i", 0.4358, 0.3947, 0.1383], ["H", "2i", 0.4504, 0.7319, 0.5145], ["H", "2i", 0.486, 0.3923, 0.9375], ["H", "2i", 0.4296, 0.019, 0.2016], ["O", "2i", 0.4704, 0.5275, 0.6452], ["N", "2i", 0.3168, 0.2821, 0.8353], ["F", "2i", 0.0899, 0.2458, 0.5431], ["F", "2i", 0.2475, 0.0276, 0.6227]], "relaxed_in": "r²SCAN+rVV10", "starting_structure": "a measured one from the Crystallography Open Database"}, "ground_state": {"method": "r²SCAN+rVV10", "program": "dft", "energy_above_hull_meV_per_atom": 278, "magnetic_order": "none"}, "notes_on_the_results": {"notes": ["By Löwdin's projections, N's p orbital along the axis of Vzz holds 1.71 electrons, and the two across it 1.12 each on average. These counts move charge from anions to cations, so they compare only between sites with like neighbours, and to about 0.03 electron. In our tests such counts followed large changes of a gradient, but not always those of about 10%.", "Where the asymmetry is near 1, Vzz's sign and axis say little.", "The remaining notes are on the crystal's structure and ground state.", "Its volume ends 8% smaller than in the measured structure from which it began. The calculation leaves out thermal and zero-point expansion."]}, "run_times": {"this_property": ["r²SCAN+rVV10 single point with electric field gradients (72 atoms, 84 k-points): 36 s on 16 vCPUs (Intel Xeon).", "r²SCAN+rVV10 single point (72 atoms, 84 k-points): 65 s on 16 vCPUs (Intel Xeon).", "Together these used 27 vCPU-minutes."]}}